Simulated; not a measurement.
{"formula": "C11H13BrN2O2", "space_group": "P2_1", "property": "relaxed structure and formation energy", "method": {"name": "r²SCAN+rVV10", "program": "dft", "known_error": "On molecular and organic crystals with hydrogen in our tests, none with a Hubbard U, it put 14 formation energies 0.1 eV per atom below their measured enthalpies, and made volumes 5% too small, on average. Its competing phases and elements may have used any of our builds. Put on one zero, their energies agreed within 0.13 meV per atom in nine of ten, but about one magnetic run in fifty ended in another state."}, "notes": ["The hull is built from a list of measured and predicted phases of these elements, in the same method. Most of those were relaxed by a learned potential and then loosely by DFT, which in a few left the potential's cell as it was.", "The formation energy leaves out zero-point energy, which matters with so much hydrogen, and in our tests those of compounds rich in N–H bonds lay 0.06 to 0.19 eV per atom below their measured enthalpies.", "The cohesive energy is relative to free atoms, and not to free molecules.", "An organic compound can lie far above the hull and still keep, since its bonds change only over high barriers.", "The groups are judged by their atoms' distances, and leave out bonds to metals.", "A label such as C1 counts that element's sites, in the structure's order.", "The formation energy is relative to graphite, H₂ molecules, O₂ molecules, N₂ molecules and solid Br₂.", "Our list of phases has no other structure of this formula, so none was compared.", "In a crystal of molecules, the gap in r²SCAN+rVV10 was typically 35 to 45% narrower than by G₀W₀ in our tests."], "values": {"formation_energy_eV_per_atom": -0.264, "energy_above_hull_meV_per_atom": 155, "cohesive_energy_eV_per_atom": 4.81, "band_gap_eV": 3.46, "gap_is_direct": true, "least_direct_gap_eV": 3.46, "density_g_per_cm3": 1.69, "volume_Å3_per_atom": 9.67, "magnetic_order": "none", "covalent_groups_of_non_metals_per_formula_unit": {"C11H13N2O2": 1}, "dimensions_of_bonding": 0, "is_polar": true, "nearest_neighbours_Å": {"H–O": 1.0, "H–N": 1.01, "C–H": 1.08, "C–O": 1.22, "C–N": 1.37, "C–C": 1.38, "H–Br": 2.15}, "neighbours": {"C1 and C5": "3 C at 1.38 to 1.50 Å", "C2": "1 N at 1.37 Å and 2 C at 1.39 and 1.42 Å", "C3, C4, C8 and C10": "1 H at 1.08 Å and 2 C at 1.38 to 1.41 Å (C–C–C 117 to 122°)", "C6": "1 H at 1.08 Å, 1 N at 1.37 Å and 1 C at 1.38 Å (N–C–C 110°)", "C7": "2 H at 1.09 Å (107° apart) and 2 C at 1.50 and 1.53 Å (C–C–C 116°)", "C9": "1 H at 1.09 Å, 1 N at 1.48 Å and 2 C at 1.51 and 1.53 Å", "C11": "2 O at 1.22 and 1.31 Å (126° apart) and 1 C at 1.51 Å", "H1 and H2": "1 N at 1.04 Å, facing 1 Br at 2.29 to 2.30 Å (N–H···Br 159 to 169°)", "H3, H5, H6, H9, H10, H11, H12 and H13": "1 C at 1.08 to 1.09 Å", "H4": "1 N at 1.01 Å", "H7": "1 N at 1.03 Å, facing 1 O at 2.30 Å (N–H···O 124°)", "H8": "1 O at 1.00 Å, facing 1 Br at 2.15 Å (O–H···Br 175°)", "O1": "1 H at 1.00 Å and 1 C at 1.31 Å", "O2": "1 C at 1.22 Å", "N1": "1 H at 1.01 Å and 2 C at 1.37 Å (C–N–C 109°)", "N2": "3 H (1 at 1.03 and 2 at 1.04 Å) and 1 C at 1.48 Å", "Br": "1 H at 2.15 Å"}, "lowest_mixture_of_other_formulas": [{"formula": "C", "share_of_atoms": 0.362}, {"formula": "NH3·H2O", "space_group": "Pbca", "share_of_atoms": 0.241, "formation_energy_eV_per_atom": -0.675}, {"formula": "NH4Br", "space_group": "P-43m", "share_of_atoms": 0.207, "formation_energy_eV_per_atom": -0.6, "structure_is_from": "the Materials Project"}, {"formula": "H2O", "space_group": "R-3", "share_of_atoms": 0.103, "formation_energy_eV_per_atom": -1.067, "structure_is_from": "the Materials Project"}, {"formula": "CH4", "space_group": "I-43m", "share_of_atoms": 0.086, "formation_energy_eV_per_atom": -0.258, "structure_is_from": "the Materials Project"}], "energy_above_that_mixture_meV_per_atom": 155}, "structure": {"cell": {"a": 7.499, "b": 5.329, "c": 14.343, "beta": 101.89}, "sites": [["C", "2a", 0.0126, 0, 0.1593], ["C", "2a", 0.0123, 0.7167, 0.8996], ["C", "2a", 0.1392, 0.3563, 0.8319], ["C", "2a", 0.1835, 0.793, 0.9493], ["C", "2a", 0.2036, 0.98, 0.1993], ["C", "2a", 0.2853, 0.1801, 0.164], ["C", "2a", 0.293, 0.7741, 0.2629], ["C", "2a", 0.3092, 0.4321, 0.8808], ["C", "2a", 0.3617, 0.843, 0.3679], ["C", "2a", 0.3316, 0.6472, 0.9388], ["C", "2a", 0.5, 0.0534, 0.382], ["H", "2a", 0.1141, 0.7692, 0.4062], ["H", "2a", 0.1452, 0.0782, 0.3906], ["H", "2a", 0.1252, 0.1912, 0.7867], ["H", "2a", 0.1822, 0.4725, 0.0669], ["H", "2a", 0.2005, 0.961, 0.9928], ["H", "2a", 0.1984, 0.6173, 0.2609], ["H", "2a", 0.2563, 0.9323, 0.4875], ["H", "2a", 0.271, 0.6379, 0.6488], ["H", "2a", 0.4279, 0.6776, 0.4045], ["H", "2a", 0.4119, 0.7008, 0.2388], ["H", "2a", 0.4275, 0.231, 0.1757], ["H", "2a", 0.4284, 0.3247, 0.8736], ["H", "2a", 0.4672, 0.7012, 0.9756], ["O", "2a", 0.3639, 0.5005, 0.6595], ["O", "2a", 0.4846, 0.2441, 0.4266], ["N", "2a", 0.1562, 0.3216, 0.1049], ["N", "2a", 0.2107, 0.9116, 0.4153], ["Br", "2a", 0.0553, 0.9097, 0.622]], "relaxed_in": "r²SCAN+rVV10", "before_relaxation": {"source": "a measured one from the Crystallography Open Database", "space_group": "P2_1", "cell": {"a": 7.627, "b": 5.384, "c": 14.436, "beta": 100.69}, "sites": [["C", "2a", 0.0055, 0, 0.1593], ["C", "2a", 0.0151, 0.7125, 0.8992], ["C", "2a", 0.1449, 0.3598, 0.832], ["C", "2a", 0.1815, 0.789, 0.949], ["C", "2a", 0.192, 0.9791, 0.1991], ["C", "2a", 0.2755, 0.1741, 0.1634], ["C", "2a", 0.277, 0.7776, 0.2642], ["C", "2a", 0.3108, 0.4356, 0.8806], ["C", "2a", 0.3269, 0.8533, 0.3685], ["C", "2a", 0.3286, 0.6473, 0.9384], ["C", "2a", 0.4583, 0.0676, 0.3853], ["H", "2a", 0.0885, 0.792, 0.4006], ["H", "2a", 0.1107, 0.0548, 0.3735], ["H", "2a", 0.1339, 0.2154, 0.7935], ["H", "2a", 0.1746, 0.4485, 0.0733], ["H", "2a", 0.1932, 0.9317, 0.9884], ["H", "2a", 0.1939, 0.6349, 0.2591], ["H", "2a", 0.1972, 0.9647, 0.4683], ["H", "2a", 0.3269, 0.6334, 0.6404], ["H", "2a", 0.3832, 0.7067, 0.4049], ["H", "2a", 0.3862, 0.7208, 0.2428], ["H", "2a", 0.4001, 0.2067, 0.1774], ["H", "2a", 0.414, 0.3425, 0.8747], ["H", "2a", 0.4436, 0.6946, 0.9709], ["O", "2a", 0.4026, 0.5195, 0.6537], ["O", "2a", 0.4357, 0.2535, 0.4279], ["N", "2a", 0.1513, 0.315, 0.104], ["N", "2a", 0.1651, 0.923, 0.4064], ["Br", "2a", 0.0939, 0.9228, 0.6265]]}}, "measured": ["Measured at 100 K: a = 7.627 Å, b = 5.384 Å, c = 14.436 Å and β = 100.69° (Stewart, Acta Crystallographica E, 2009; COD 2221894). The relaxed volume is 3.7% smaller. In the measured cell, the relaxed fractional coordinates put the farthest atom 0.51 Å from its measured place."], "notes_on_the_results": {"notes": ["DFT reaches this structure both by itself and after a learned potential has taken the relaxation's first steps. No distortion of lower symmetry was looked for, except any that an order of spins or orbitals brings, so the crystal may be unstable against one.", "The strongest bonds, judged by their lengths, form separate C₁₁H₁₃O₂N₂ groups and single Br atoms, and the shortest contact between those is H–Br at 2.15 Å. Between atoms other than H it is C–O at 2.98 Å.", "No moments survive from a start with parallel spins.", "The band gap is direct, at a point near k = (0, 0.44, 0). The valence bands are as high at a point near k = (0.49, 0.41, −0.48), to within 0.01 eV. Here k is in the reciprocal axes of the conventional cell."]}, "run_times": {"relaxation_and_ground_state": ["The learned potential PET-MAD, first guess at the structure, which DFT may not use (58 atoms): 45 s on 4 vCPUs (AMD EPYC).", "r²SCAN+rVV10 single point, 2 runs (58 atoms, 18 k-points, spin-polarised): 17 to 19 s each on 16 vCPUs.", "r²SCAN+rVV10 relaxation, 3 runs (58 atoms): from 18 s (80 k-points, 2 steps) to 34 s (18 k-points, 13 steps) on 16 vCPUs, summing to 77 s.", "r²SCAN+rVV10 single point with band energies, 3 runs (58 atoms, 18 k-points): from 19 s (bands at 27 k-points) to 30 s (bands at 56 k-points) on 16 vCPUs (AMD EPYC), summing to 72 s.", "Together these used 52 vCPU-minutes."]}}